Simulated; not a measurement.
{"formula": "YRh3", "space_group": "R-3m", "property": "band gap", "method": {"name": "HSE06, without phonons or spin–orbit coupling", "program": "dft", "known_error": "In our tests HSE06 closed several narrow gaps, of up to 0.3 eV, and an optical one of 0.75 eV. A zero can also be false where the real crystal has a lower symmetry."}, "caution": "The crystal's structure or ground state is in some doubt; see the notes after the results.", "structure": {"cell": {"a": 5.224, "c": 26.06}, "sites": [["Y", "3a", 0, 0, 0], ["Y", "6c", 0, 0, 0.1387], ["Rh", "3b", 0, 0, 0.5], ["Rh", "6c", 0, 0, 0.3328], ["Rh", "18h", 0.1667, 0.8333, 0.2511]], "relaxed_in": "r²SCAN", "starting_structure": "a calculated one from the Open Quantum Materials Database"}, "values": {"band_gap_eV": 0.0}, "measured": ["Measured on Rh3Y (phase not stated): band gap 0 eV (a metal, no gap).", "Measured on Rh3Y (CeNi3 type, P63/mmc): band gap 0 eV (a metal, no gap)."], "ground_state": {"method": "r²SCAN", "program": "dft", "energy_above_hull_meV_per_atom": 6, "band_gap_eV": 0.0, "magnetic_order": "none"}, "notes_on_the_results": {"notes": ["The remaining notes are on the crystal's structure and ground state.", "The crystal lies 6 meV per atom above another structure of this formula, one from the Materials Project in space group P6_3/mmc."]}, "run_times": {"this_property": ["HSE06 single point with band energies (12 atoms, 75 k-points, bands at 10 k-points): 44 s on 16 vCPUs (AMD EPYC)."]}}